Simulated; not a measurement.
{"formula": "C15H18O7", "space_group": "P2_1", "property": "orbital make-up of the electronic states", "method": {"name": "r²SCAN+rVV10, with Löwdin's projections of the states", "program": "our DFT code", "known_error": "In our tests on 61 crystals, our DFT code and VASP agreed within 0.05 eV on a centre and 1 point on a share nine times in ten, but another choice of orbitals often changes a share by 10 to 60% of itself, and typically moves a centre by 0.1 eV, or by 0.3 for an early metal's d and 0.7 for a metal's p."}, "notes": ["Our DFT code projects the states on free atoms' orbitals, made orthogonal by Löwdin's method, and our own script averages over energy, so counts and shares are approximate.", "A shell's centre is the mean energy of the middle 80% of its filled states, over all its element's atoms, and its marks are the means around their 10% and 90% points. Its count includes its share of the bonds, so a formally empty shell has one too.", "What a shell has below the lowest energy that is counted, as in the 2s bands of N, O and F, is left out, so its count can be short.", "Energies are from the valence-band top, and states are counted down to −12 eV. A shell may have gaps between its marks, so its centre is a mean and needn't be a level. Weight in a distant band can pull a mark far out, and the centre too.", "The shares of the highest filled and the lowest empty state are means over any states that are degenerate with them. Those within 0.3 eV can differ, since a flatter band nearby can outweigh that state.", "The rest of the states lies in shells that aren't named, such as most elements' outer s, or in no orbital, as between the atoms.", "The remaining notes are on the crystal's structure and ground state.", "In a crystal of molecules, the gap in r²SCAN+rVV10 was typically 35 to 45% narrower than by G₀W₀ in our tests."], "values": {"filled_shells": {"C 2p": {"electrons_per_atom": 2.6, "centre_eV": -4.58, "lower_mark_eV": -8.7, "upper_mark_eV": -1.0}, "H 1s": {"electrons_per_atom": 0.7, "centre_eV": -4.89, "lower_mark_eV": -9.4, "upper_mark_eV": -1.7}, "O 2p": {"electrons_per_atom": 4.5, "centre_eV": -3.4, "lower_mark_eV": -7.7, "upper_mark_eV": -0.5}}, "shares_within_0.3_eV_of_the_valence_band_top_percent": {"O 2p": 47, "C 2p": 45, "H 1s": 5, "the rest": 2}, "shares_within_0.3_eV_of_the_conduction_band_bottom_percent": {"C 2p": 76, "O 2p": 17, "H 1s": 1, "the rest": 5}, "shares_of_the_highest_filled_state_percent": {"C 2p": 52, "O 2p": 40, "H 1s": 5, "the rest": 3}, "shares_of_the_lowest_empty_state_percent": {"C 2p": 77, "O 2p": 17, "H 1s": 1, "the rest": 5}}, "structure": {"cell": {"a": 9.707, "b": 7.444, "c": 10.31, "beta": 107.59}, "sites": [["C", "2a", 0.0032, 0, 0.1703], ["C", "2a", 0.0358, 0.6533, 0.3441], ["C", "2a", 0.0793, 0.1446, 0.1582], ["C", "2a", 0.0817, 0.8293, 0.1598], ["C", "2a", 0.1443, 0.1848, 0.5473], ["C", "2a", 0.1529, 0.7493, 0.3037], ["C", "2a", 0.1944, 0.8924, 0.0924], ["C", "2a", 0.2191, 0.0928, 0.132], ["C", "2a", 0.2769, 0.6241, 0.3023], ["C", "2a", 0.2977, 0.7316, 0.7325], ["C", "2a", 0.3253, 0.7717, 0.1191], ["C", "2a", 0.3503, 0.1408, 0.2464], ["C", "2a", 0.3637, 0.2871, 0.0572], ["C", "2a", 0.4259, 0.8401, 0.7207], ["C", "2a", 0.4344, 0.2532, 0.203], ["H", "2a", 0.0116, 0.7262, 0.0986], ["H", "2a", 0.0533, 0.2829, 0.1738], ["H", "2a", 0.0985, 0.5016, 0.8065], ["H", "2a", 0.1198, 0.0513, 0.5035], ["H", "2a", 0.1414, 0.8949, -0.0176], ["H", "2a", 0.1665, 0.2787, 0.4754], ["H", "2a", 0.1979, 0.8569, 0.3762], ["H", "2a", 0.1967, 0.8002, 0.6809], ["H", "2a", 0.2352, 0.178, 0.6405], ["H", "2a", 0.2363, 0.5095, 0.2342], ["H", "2a", 0.2987, 0.5978, 0.689], ["H", "2a", 0.3055, 0.7147, 0.8396], ["H", "2a", 0.2955, 0.6502, 0.0566], ["H", "2a", 0.3677, 0.0911, 0.3488], ["H", "2a", 0.3779, 0.6606, 0.4922], ["H", "2a", 0.4141, 0.8365, 0.0931], ["H", "2a", 0.4236, 0.9746, 0.7636], ["H", "2a", 0.4987, 0.9251, 0.5722], ["O", "2a", 0.0086, 0.0048, 0.6957], ["O", "2a", 0.0195, 0.2567, 0.5782], ["O", "2a", 0.2388, 0.1916, 0.0172], ["O", "2a", 0.3474, 0.5553, 0.4311], ["O", "2a", 0.3805, 0.7204, 0.2587], ["O", "2a", 0.4002, 0.385, 0.9798], ["O", "2a", 0.4148, 0.856, 0.5795]], "relaxed_in": "r²SCAN+rVV10", "starting_structure": "a measured one from the Crystallography Open Database"}, "ground_state": {"method": "r²SCAN+rVV10", "program": "our DFT code", "energy_above_hull_meV_per_atom": 223, "magnetic_order": "none"}, "notes_on_the_results": {"notes": ["The remaining notes are on the crystal's structure and ground state.", "Its volume ends 5% smaller than in the measured structure from which it began. The calculation leaves out thermal and zero-point expansion."]}, "run_times": {"this_property": ["Our DFT code, r²SCAN+rVV10 single point with density of states (80 atoms, 36 k-points, 288-point k-mesh for the density of states): 6.1 min on 16 vCPUs (Intel Xeon)."]}}